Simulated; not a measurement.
{"formula": "SnSb2O6", "space_group": "P-31m", "property": "large polarons", "method": {"name": "r²SCAN, by Fröhlich's model and Feynman's solution of it, from the band masses, the Born charges and the vibrations at Γ", "program": "dft", "known_error": "In our tests on six simple semiconductors and halides, the electrons' coupling lay within 20% of the value that follows from measurements in five (listed by Devreese, arXiv:cond-mat/0004497) and was half of it in CuCl (whose measured phonon we took from memory), and holes, edges of d or f bands and compounds of Pb, Bi or Po weren't tested."}, "notes": ["Spin–orbit coupling is left out. Where an edge is made of the levels of Sn or Sb, other than s levels, it can change that carrier's mass severalfold, and the other values change with the mass.", "Masses are in electron masses, at the polar phonons' energy from each band edge, and α is the Fröhlich coupling. The model leaves out short-range forces, which can trap a carrier whatever its α.", "Here k is in the reciprocal vectors of the cell that is given.", "The remaining notes are on the crystal's structure and ground state.", "The gap in r²SCAN is typically 20 to 30% too narrow, by our tests."], "structure": {"cell": {"a": 5.313, "c": 5.267}, "sites": [["Sn", "1a", 0, 0, 0], ["Sb", "2d", "1/3", "2/3", 0.5], ["O", "6k", 0.3753, 0, 0.2914]], "relaxed_in": "r²SCAN", "starting_structure": "a calculated one from the Alexandria database"}, "values": {"electron_frohlich_coupling": 2.27, "electron_polaron_binding_meV": 94, "electron_polaron_mass_m_e": 0.59, "hole_frohlich_coupling": 2.95, "hole_polaron_binding_meV": 123, "hole_polaron_mass_m_e": 1.2, "mean_longitudinal_polar_phonon_meV": 40}, "ground_state": {"method": "r²SCAN", "program": "dft", "energy_above_hull_meV_per_atom": 161, "magnetic_order": "none"}, "notes_on_the_results": {"notes": ["ε∞ is 4.65 and ε₀ is 36.2, and 1/ε∞ − 1/ε₀, as a mean over directions, is 0.187. The longitudinal polar modes that screen most lie between 14 and 82 meV. One mean stands for them only roughly.", "Electrons, at A: the conductivity mass is 0.38, and α uses ⟨√m⟩² = 0.38. Summed over the polar modes, α is 2.27, and with a mean phonon of 40 meV the length √(ħ/2mω) is 15.9 Å. The polaron is bound by 93.9 meV, and its mass is 0.59.", "Holes, at a point near k = (0.33, 0.33, 0.18): the conductivity mass is 0.63, and α uses ⟨√m⟩² = 0.64. Summed over the polar modes, α is 2.95, and with a mean phonon of 40 meV the length √(ħ/2mω) is 12.2 Å. The polaron is bound by 123 meV, and its mass is 1.2."]}, "run_times": {"this_property": ["r²SCAN DFPT Γ-point phonons, permittivity and Born charges with their ground state (9 atoms, 5×5×5 k-mesh, further k-points of its own for the field's response): 29 s on 16 vCPUs (Intel Xeon).", "r²SCAN DFPT Γ-point phonons with their ground state (9 atoms, 8×8×8 k-mesh): 48 s on 16 vCPUs (Intel Xeon).", "r²SCAN single point with band energies, 3 runs (9 atoms, 81 k-points): from 7 s (bands at 1 k-point) to 18 s (bands at 196 k-points) on 4 vCPUs (Intel Xeon), summing to 37 s.", "Together these used 23 vCPU-minutes."]}}